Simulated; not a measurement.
{"formula": "CaZnO2", "space_group": "Pnma", "property": "large polarons", "method": {"name": "r²SCAN, by Fröhlich's model and Feynman's solution of it, from the band masses, the Born charges and the vibrations at Γ", "program": "dft", "known_error": "In our tests on six simple semiconductors and halides, the electrons' coupling lay within 20% of the value that follows from measurements in five (listed by Devreese, arXiv:cond-mat/0004497) and was half of it in CuCl (whose measured phonon we took from memory), and holes, edges of d or f bands and compounds of Pb, Bi or Po weren't tested."}, "notes": ["Masses are in electron masses, at the polar phonons' energy from each band edge, and α is the Fröhlich coupling. The model leaves out short-range forces, which can trap a carrier whatever its α.", "Here k is in the reciprocal vectors of the cell that is given.", "The remaining notes are on the crystal's structure and ground state.", "The gap in r²SCAN is typically 20 to 30% too narrow, by our tests."], "structure": {"cell": {"a": 5.58, "b": 3.183, "c": 10.709}, "sites": [["Ca", "4c", 0.1255, 0.25, 0.1417], ["Zn", "4c", 0.3705, 0.25, 0.8887], ["O", "4c", 0.1081, 0.25, 0.7446], ["O", "4c", 0.2471, 0.25, 0.4803]], "relaxed_in": "r²SCAN", "starting_structure": "a calculated one from the Alexandria database"}, "values": {"electron_frohlich_coupling": 1.89, "electron_polaron_binding_meV": 111, "electron_polaron_mass_m_e": 0.52, "hole_frohlich_coupling": 4.19, "hole_polaron_binding_meV": 259, "hole_polaron_mass_m_e": null, "mean_longitudinal_polar_phonon_meV": 57}, "ground_state": {"method": "r²SCAN", "program": "dft", "energy_above_hull_meV_per_atom": 34, "magnetic_order": "none"}, "notes_on_the_results": {"notes": ["ε∞ is 4.02 and ε₀ is 19.9, and 1/ε∞ − 1/ε₀, as a mean over directions, is 0.197. The longitudinal polar modes that screen most lie between 29 and 77 meV.", "Electrons, at Γ: the conductivity mass is 0.37, and α uses ⟨√m⟩² = 0.37. Summed over the polar modes, α is 1.89, and with a mean phonon of 57 meV the length √(ħ/2mω) is 13.4 Å. The polaron is bound by 111 meV, and its mass is 0.52.", "Holes, at a point near k = (0, 0.29, 0): the conductivity mass is 1.5, and α uses ⟨√m⟩² = 1.9. Summed over the polar modes, α is 4.19, and with a mean phonon of 58 meV the length √(ħ/2mω) is 5.9 Å. The polaron is bound by 259 meV, and its mass is 8.9. With the band's anisotropy, the coupling is taken to add to the polaron's mass as α = 5.79 would in a round band. By direction and band, the masses run from about 0.65 to 6.1 or more, so one mass stands for them only roughly. The polaron's mass counts as no value, since at so strong a coupling it rises steeply with any error in α, and the carrier may trap itself. At 0.58 Å⁻¹ from this edge the band is still within 0.05 eV of it, where even the heaviest fitted mass would put it 0.21 eV away. So these carriers are heavier along that way than the model takes them to be, and their values are rough."]}, "run_times": {"this_property": ["r²SCAN DFPT Γ-point phonons, permittivity and Born charges with their ground state (16 atoms, 80 k-points, further k-points of its own for the field's response): 37 s on 16 vCPUs (AMD EPYC).", "r²SCAN single point with band energies, 2 runs (16 atoms, 60 k-points): 10 s (bands at 1 k-point) and 17 s (bands at 56 k-points) on 4 vCPUs (AMD EPYC).", "r²SCAN single point with band energies (16 atoms, 60 k-points, bands at 99 k-points): 11 s on 16 vCPUs (AMD EPYC).", "Together these used 15 vCPU-minutes."]}}